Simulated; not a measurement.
{"formula": "V3Rh5", "space_group": "Amm2", "property": "orbital make-up of the electronic states", "method": {"name": "r²SCAN, with Löwdin's projections of the states", "program": "our DFT code", "known_error": "In our tests on 61 crystals, our DFT code and VASP agreed within 0.05 eV on a centre and 1 point on a share nine times in ten, but another choice of orbitals often changes a share by 10 to 60% of itself, and typically moves a centre by 0.1 eV, or by 0.3 for an early metal's d and 0.7 for a metal's p."}, "notes": ["Our DFT code projects the states on free atoms' orbitals, made orthogonal by Löwdin's method, and our own script averages over energy, so counts and shares are approximate.", "A shell's centre is the mean energy of the middle 80% of its filled states, over all its element's atoms, and its marks are the means around their 10% and 90% points. Its count includes its share of the bonds, so a formally empty shell has one too.", "Energies are from the Fermi level, and states are counted down to −12 eV, or −17 for V 3d. A shell may have gaps between its marks, so its centre is a mean and needn't be a level. Weight in a distant band can pull a mark far out, and the centre too.", "Densities of states are of both spins, and are converged to about 5%, except beside narrow peaks and in dips. Those at the Fermi level are averaged over about 0.1 eV, so beside a steep edge they take in its tail.", "The rest of the states lies in shells that aren't named, such as most elements' outer s, or in no orbital, as between the atoms. Most metals' empty p shells aren't projected on, so their neighbours' counts and shares take in part of that weight.", "The remaining notes are on the crystal's structure and ground state.", "r²SCAN can give a metal moments that are too large, or that the real one lacks, and can choose the wrong order."], "values": {"filled_shells": {"V 3d": {"electrons_per_atom": 3.8, "centre_eV": -1.96, "lower_mark_eV": -4.7, "upper_mark_eV": -0.3}, "Rh 4d": {"electrons_per_atom": 8.2, "centre_eV": -3.16, "lower_mark_eV": -5.2, "upper_mark_eV": -1.0}}, "states_at_the_fermi_level_per_eV_per_atom": 0.6, "mean_states_per_eV_per_atom_in_ranges_from_the_fermi_level": {"−1.5 to 0 eV": 1.11, "−0.3 to 0 eV": 0.97, "0 to 0.3 eV": 0.51, "0 to 1.5 eV": 1.06}, "shares_at_the_fermi_level_percent": {"V 3d": 50, "Rh 4d": 35, "the rest": 15}, "states_at_the_fermi_level_per_eV_per_atom_of_its_element": {"V 3d": 0.8, "Rh 4d": 0.34}}, "structure": {"cell": {"a": 4.29, "b": 5.413, "c": 9.286}, "sites": [["V", "2a", 0, 0, 0], ["V", "2a", 0, 0, 0.4951], ["V", "2b", 0.5, 0, 0.6715], ["Rh", "2b", 0.5, 0, 0.1661], ["Rh", "4d", 0, 0.2499, 0.2421], ["Rh", "4e", 0.5, 0.2481, 0.9199]], "relaxed_in": "r²SCAN", "starting_structure": "a calculated one from the Materials Project"}, "ground_state": {"method": "r²SCAN", "program": "our DFT code", "energy_above_hull_meV_per_atom": 18, "magnetic_order": "antiferromagnetic"}, "notes_on_the_results": {"notes": ["Within 1.5 eV of the Fermi level the density of states, per eV and atom and averaged over about 0.1 eV, is highest (1.62) at +1.40 eV. Within 1.5 eV of the Fermi level it is lowest (0.49) at +0.15 eV."]}, "run_times": {"this_property": ["Our DFT code, r²SCAN single point with density of states (16 atoms, 288 k-points, 1,694-point k-mesh for the density of states, spin-polarised): 5.2 min on 16 vCPUs (AMD EPYC)."]}}